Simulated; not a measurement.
{"formula": "RbKHF", "space_group": "R3m", "property": "band gap", "method": {"name": "HSE06, without phonons or spin–orbit coupling, but for the values that name the coupling", "program": "dft"}, "notes": ["HSE06's band edges were sought on its k-mesh, at points where the ground state's bands lie at or near their edges, and where its own levels pointed to a narrower gap. So a place that symmetry doesn't fix is usually taken from those bands, and is only rough.", "Coordinates of k are in the reciprocal axes of the conventional cell."], "values": {"band_gap_eV": 4.52, "gap_type": "indirect", "valence_top_at": "near k = (0.34, 0.34, 0)", "conduction_bottom_at": "zone-boundary point k = (0, 0, 1.5)", "least_direct_gap_eV": 5.29, "least_direct_gap_at": "zone-boundary point k = (0, 0, 1.5)", "band_gap_with_spin_orbit_eV": 4.51}, "structure": {"cell": {"a": 3.974, "c": 19.558}, "sites": [["Rb", "3a", 0, 0, 0], ["K", "3a", 0, 0, 0.4913], ["H", "3a", 0, 0, 0.2406], ["F", "3a", 0, 0, 0.7498]], "relaxed_in": "r²SCAN", "starting_structure": "a calculated one from the Alexandria database"}, "ground_state": {"method": "r²SCAN", "program": "dft", "energy_above_hull_meV_per_atom": 15, "band_gap_eV": 3.85, "magnetic_order": "none"}, "notes_on_the_results": {"notes": ["The gap with spin–orbit coupling is HSE06's, less the 0.01 eV that the coupling takes from the gap in r²SCAN on this structure."], "on_the_method": {"known_error": "In our tests on ten ionic halides to which it gave 4 to 6 eV, HSE06 was 1.1 to 2.6 eV narrower than the measured band gap."}}, "run_times": {"this_property": ["HSE06 single point with band energies (4 atoms, 64 k-points, bands at 3 k-points): 12 s on 16 vCPUs (Intel Xeon).", "r²SCAN+SOC single point with band energies (4 atoms, 108 k-points, with a search for the band edges over many further k-points): 6 s on 16 vCPUs (Intel Xeon).", "Together these used 4.8 vCPU-minutes.", "Of these, the runs added for a study of the band edges with spin–orbit coupling (methods run: r²SCAN+SOC) used 96 vCPU-seconds.", "A calculation may also rest on runs that weren't added for it."]}}